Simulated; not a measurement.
{"material": "amorphous SiO₂/largely crystalline HfO₂ with an oxide layer of 75% Al and 25% Ba", "family": "dipole layers between amorphous silica and largely crystalline hafnia", "design": {"dopant": "Ba", "codopant": "Al", "share": 75}, "added_cations_1e14_per_cm2": {"Al": 5.44, "Ba": 1.81}, "method": "Learned potentials made this structure. NEP89 quenched the two films, and PET-MAD relaxed them, and then, with every mass set to 25 u, melted the middle of the stack at 5000 K, held it at 3200 K for 4.5 ps, cooled it to 1400 K in 9 ps and then to 100 K, and relaxed it. r²SCAN at 500 eV (PAW, Γ point, dipole correction) then relaxed it for up to 12 steps, towards 0.12 eV/Å. Atoms tagged 0 stayed where the potentials put them, and those tagged 2 moved as one body. The undoped stacks' and crystalline oxides' values were calculated beforehand in the DFT code, with the same PAW files. A threshold shift is the vacuum step of a blank, which is the same stack with a layer of HfO₂, less this stack's.", "check_against_measurements": "This method missed its check: for six elements, differences between mean shifts were 0.32 V off, where 0.25 was allowed and predicting no change gives 0.44. That supports a large change's direction, and not its size. The other quantities are unchecked. Measured with Al alone, in other stacks: +40 mV for each 10¹⁴/cm² (Suarez-Segovia et al., IEEE Electron Device Letters), and +0.12 V for 0.56 nm of its oxide (Zheng et al., IEEE Transactions on Electron Devices, 2022). No measured shift was compared for Ba.", "limits": "There is no silicon channel, gate metal or fixed charge, and the layer was put at the interface by hand. The potentials have no explicit long-range electrostatics. PET-MAD's energies favour large dipoles more than r²SCAN's do, so it probably exaggerates differences between layers. The slab's free faces can set its gap. The melt's height is fixed by an assumed volume for each oxide, which the added thickness mostly repeats.", "note": "This is one small glass. Its step scatters from glass to glass by 0.6 to 1.2 V, depending on the layer, so only the mean of many is a prediction. A state's shares are as the DFT code divides it among the atoms, and another division would give other shares.", "zero_of_the_shifts": "The blank only adds HfO₂ to HfO₂, which should shift nothing, yet its vacuum step lies 0.26 ± 0.05 V from that of the stack with no layer, for an unknown cause. So the zero of these shifts is unsure by about that much, and those from the blank were mostly more negative than the measured ones.", "threshold_shift_of_all_cells_V": {"mean": -0.43, "standard_error": 0.08, "cells": 127, "mean_from_the_stack_with_no_layer": -0.165}, "r2SCAN": {"vacuum_step_hafnia_less_silica_eV": -2.174, "slab_gap_eV": 3.495, "highest_filled_state_shares": {"O": 0.95, "Si": 0.02, "Hf": 0.02, "Al": 0.0, "Ba": 0.01}, "lowest_empty_state_shares": {"O": 0.39, "Si": 0.0, "Hf": 0.61, "Al": 0.0, "Ba": 0.0}, "threshold_shift_V": 1.175, "largest_force_left_eV_per_angstrom": 0.084, "dopants": {"Al": {"effective_coordination_number": 4.38, "oxygen_bond_angstrom": 1.825, "share_of_its_oxygens_on_Si": 0.25, "share_of_its_oxygens_on_Hf": 0.7}, "Ba": {"effective_coordination_number": 5.47, "oxygen_bond_angstrom": 2.701, "share_of_its_oxygens_on_Si": 0.33, "share_of_its_oxygens_on_Hf": 0.67}}, "Si_O_Si_bridges": 44, "oxygens_on_one_Si": 8, "O_O_bonds": 0}, "structure_from_the_learned_potentials": {"cell_angstrom": [10.5, 10.5, 29.0], "elements": "O O Si Si Si Si O Si O O O Si O O O O O O O O Si Si Si Si O O O O O O O Si O O O O O O Si O Si O O O Si Si Si Si O O Si Si Si O O O Si O O O O O O Si Si Si O O O O O O Hf O O O Hf O Hf O O Hf Hf O Hf O O O O Hf O Hf Hf O O O O O O O O O O O O O O O O Hf O O Hf Hf O Hf O O O O Hf Hf Hf O Hf Hf Hf Hf O O O O O O Hf O O O O Hf Hf O O Hf O Al Ba Ba O Al Al Al Al O O Al O O O O O O O", "tags": "0100001111100111010100100100001000100110110110111110111110110001001100001121112222212221222111221122212121111112122221121212122112112221121121211111111111111111111", "positions_angstrom": [[1.488, 1.186, 7.027], [4.737, 9.384, 10.14], [5.208, 3.607, 6.371], [2.001, 6.512, 8.592], [0.108, 1.765, 7.721], [2.524, 10.424, 6.801], [9.02, 2.484, 10.926], [6.591, 0.568, 12.152], [2.719, 3.472, 11.036], [1.973, 0.936, 15.929], [5.797, 1.943, 12.051], [10.142, 4.735, 8.021], [2.964, 9.984, 8.319], [8.594, 7.018, 12.772], [3.336, 8.36, 12.109], [7.855, 0.605, 13.131], [0.076, 7.246, 5.227], [7.1, 8.448, 14.427], [6.92, 10.474, 6.239], [5.942, 7.631, 12.066], [5.449, 0.636, 6.573], [6.545, 5.991, 6.512], [3.7, 4.692, 11.442], [3.738, 6.014, 6.236], [5.057, 3.62, 7.987], [6.788, 3.788, 9.812], [7.717, 6.801, 5.756], [5.443, 2.107, 5.894], [2.614, 6.814, 5.403], [1.752, 9.341, 5.869], [2.296, 7.259, 9.955], [5.653, 4.68, 9.05], [9.348, 0.839, 7.212], [1.266, 7.563, 7.595], [8.918, 8.368, 10.737], [9.539, 5.99, 7.2], [3.376, 6.123, 7.82], [6.706, 5.846, 13.903], [8.252, 3.858, 10.482], [9.103, 8.836, 6.342], [4.857, 8.845, 11.681], [0.496, 2.024, 9.24], [10.342, 3.314, 7.241], [1.034, 1.47, 11.609], [7.553, 4.499, 13.472], [9.23, 7.217, 6.156], [2.611, 1.904, 11.447], [7.066, 7.329, 13.258], [4.561, 5.182, 10.143], [9.202, 4.557, 9.363], [10.278, 1.529, 10.586], [4.172, 0.146, 9.198], [2.224, 7.303, 11.557], [7.96, 4.558, 11.921], [9.712, 0.102, 10.158], [9.791, 9.253, 13.255], [9.674, 8.082, 12.17], [7.96, 9.428, 8.436], [3.464, 1.149, 10.275], [7.148, 10.465, 10.721], [6.523, 4.466, 5.945], [3.907, 4.44, 5.808], [3.986, 0.092, 6.053], [8.374, 9.706, 10.002], [1.427, 7.761, 5.979], [8.323, 10.082, 7.01], [4.62, 4.327, 12.685], [2.742, 5.859, 12.085], [5.176, 6.732, 6.045], [1.083, 5.178, 8.632], [6.45, 5.825, 8.163], [5.37, 0.556, 8.192], [7.518, 1.45, 19.651], [2.29, 5.922, 19.855], [7.564, 4.285, 21.951], [9.773, 3.469, 16.735], [7.582, 6.677, 19.65], [9.424, 5.542, 20.175], [7.565, 8.066, 23.33], [0.569, 6.819, 21.748], [4.064, 4.29, 21.96], [5.815, 5.401, 22.234], [4.063, 8.069, 23.335], [6.971, 0.602, 15.546], [5.815, 0.157, 22.242], [0.564, 4.29, 21.96], [9.314, 1.52, 23.722], [3.724, 3.514, 18.719], [2.313, 1.525, 23.73], [4.064, 2.821, 23.354], [5.815, 1.522, 23.72], [0.36, 6.979, 19.653], [5.809, 4.294, 18.348], [3.952, 0.616, 17.85], [2.315, 9.217, 23.766], [2.314, 3.969, 23.773], [4.094, 2.946, 14.961], [3.17, 1.754, 12.987], [9.311, 3.965, 23.772], [0.567, 9.544, 21.95], [4.057, 1.572, 21.767], [0.904, 3.655, 18.879], [2.313, 6.774, 23.713], [3.485, 8.622, 18.629], [7.563, 1.567, 21.765], [9.028, 2.835, 19.308], [6.169, 7.936, 19.093], [5.827, 5.561, 20.149], [5.986, 2.779, 19.649], [4.184, 1.603, 19.539], [9.422, 0.399, 20.134], [4.052, 6.82, 21.749], [9.446, 9.651, 18.221], [0.566, 8.067, 23.335], [5.816, 9.213, 23.762], [2.314, 0.163, 22.247], [7.564, 9.54, 21.944], [9.483, 1.161, 15.438], [7.728, 5.181, 18.301], [4.063, 9.544, 21.95], [0.866, 7.112, 16.505], [0.564, 2.82, 23.354], [2.291, 9.963, 17.569], [9.316, 6.77, 23.702], [0.404, 1.861, 19.676], [9.314, 5.401, 22.234], [2.314, 5.407, 22.239], [4.348, 7.082, 19.402], [5.759, 0.36, 20.148], [5.818, 3.967, 23.772], [2.24, 0.856, 19.966], [0.841, 8.584, 18.461], [5.813, 6.773, 23.7], [0.566, 1.572, 21.767], [7.564, 2.818, 23.35], [4.714, 5.93, 17.799], [0.376, 0.78, 17.88], [9.313, 9.21, 23.76], [2.227, 8.557, 16.166], [7.745, 2.378, 15.587], [9.316, 0.157, 22.243], [9.446, 8.872, 16.402], [7.563, 6.813, 21.746], [8.549, 9.957, 14.65], [10.295, 6.06, 17.957], [10.381, 4.333, 15.21], [3.89, 5.532, 15.025], [5.729, 9.412, 16.923], [7.751, 0.179, 18.136], [4.965, 2.747, 13.381], [2.354, 4.646, 18.509], [2.606, 2.085, 14.713], [9.497, 4.375, 18.398], [1.115, 3.073, 14.988], [0.41, 5.97, 15.013], [0.389, 1.818, 16.232], [8.841, 4.099, 14.392], [0.69, 7.515, 11.976], [2.172, 5.665, 17.066], [9.063, 8.111, 19.523], [6.623, 3.275, 14.074], [5.39, 10.028, 12.634], [6.638, 3.122, 16.996]]}, "structure_after_r2SCAN": {"cell_angstrom": [10.5, 10.5, 29.0], "elements": "O O Si Si Si Si O Si O O O Si O O O O O O O O Si Si Si Si O O O O O O O Si O O O O O O Si O Si O O O Si Si Si Si O O Si Si Si O O O Si O O O O O O Si Si Si O O O O O O Hf O O O Hf O Hf O O Hf Hf O Hf O O O O Hf O Hf Hf O O O O O O O O O O O O O O O O Hf O O Hf Hf O Hf O O O O Hf Hf Hf O Hf Hf Hf Hf O O O O O O Hf O O O O Hf Hf O O Hf O Al Ba Ba O Al Al Al Al O O Al O O O O O O O", "tags": "0100001111100111010100100100001000100110110110111110111110110001001100001121112222212221222111221122212121111112122221121212122112112221121121211111111111111111111", "positions_angstrom": [[1.488, 1.186, 7.027], [4.719, 9.41, 10.17], [5.208, 3.607, 6.371], [2.001, 6.512, 8.592], [0.108, 1.765, 7.721], [2.524, 10.424, 6.801], [9.012, 2.522, 10.941], [6.645, 0.558, 12.106], [2.712, 3.53, 10.973], [2.089, 1.025, 15.763], [5.878, 1.938, 11.944], [10.142, 4.735, 8.021], [2.964, 9.984, 8.319], [8.649, 7.079, 12.748], [3.359, 8.382, 12.132], [7.946, 0.637, 13.032], [0.076, 7.246, 5.227], [7.217, 8.516, 14.408], [6.92, 10.474, 6.239], [5.97, 7.678, 12.101], [5.449, 0.636, 6.573], [6.545, 5.991, 6.512], [3.723, 4.719, 11.392], [3.738, 6.014, 6.236], [5.057, 3.62, 7.987], [6.775, 3.783, 9.818], [7.717, 6.801, 5.756], [5.443, 2.107, 5.894], [2.614, 6.814, 5.403], [1.752, 9.341, 5.869], [2.343, 7.253, 9.951], [5.653, 4.68, 9.05], [9.348, 0.839, 7.212], [1.266, 7.563, 7.595], [9.005, 8.324, 10.648], [9.539, 5.99, 7.2], [3.376, 6.123, 7.82], [6.794, 5.902, 13.893], [8.249, 3.882, 10.454], [9.103, 8.836, 6.342], [4.874, 8.884, 11.707], [0.474, 2.027, 9.243], [10.342, 3.314, 7.241], [1.04, 1.537, 11.606], [7.646, 4.578, 13.393], [9.23, 7.217, 6.156], [2.613, 1.958, 11.377], [7.134, 7.393, 13.25], [4.565, 5.239, 10.106], [9.19, 4.564, 9.338], [10.265, 1.558, 10.6], [4.172, 0.146, 9.198], [2.275, 7.312, 11.55], [7.999, 4.686, 11.839], [9.701, 0.124, 10.194], [9.887, 9.313, 13.118], [9.742, 8.092, 12.095], [7.96, 9.428, 8.436], [3.455, 1.194, 10.216], [7.148, 10.349, 10.718], [6.523, 4.466, 5.945], [3.907, 4.44, 5.808], [3.986, 0.092, 6.053], [8.41, 9.677, 9.983], [1.427, 7.761, 5.979], [8.323, 10.082, 7.01], [4.702, 4.33, 12.578], [2.806, 5.879, 12.097], [5.176, 6.732, 6.045], [1.083, 5.178, 8.632], [6.45, 5.825, 8.163], [5.37, 0.556, 8.192], [7.717, 1.619, 19.454], [2.501, 6.067, 19.659], [7.777, 4.47, 21.753], [9.964, 3.578, 16.578], [7.783, 6.832, 19.454], [9.631, 5.7, 19.983], [7.778, 8.251, 23.132], [0.783, 7.004, 21.551], [4.278, 4.476, 21.763], [6.028, 5.587, 22.036], [4.276, 8.254, 23.138], [7.122, 0.689, 15.413], [6.028, 0.343, 22.045], [0.778, 4.475, 21.762], [9.527, 1.705, 23.525], [3.926, 3.662, 18.514], [2.527, 1.71, 23.532], [4.277, 3.006, 23.156], [6.028, 1.707, 23.522], [0.569, 7.132, 19.455], [6.016, 4.444, 18.165], [4.118, 0.753, 17.665], [2.528, 9.402, 23.569], [2.528, 4.155, 23.576], [4.241, 2.963, 14.848], [3.252, 1.806, 12.876], [9.524, 4.15, 23.574], [0.78, 9.729, 21.752], [4.27, 1.757, 21.569], [1.113, 3.81, 18.702], [2.526, 6.96, 23.516], [3.679, 8.736, 18.424], [7.776, 1.752, 21.567], [9.236, 2.999, 19.144], [6.36, 8.08, 18.928], [6.04, 5.708, 19.955], [6.184, 2.944, 19.474], [4.38, 1.753, 19.334], [9.622, 0.563, 19.947], [4.266, 7.005, 21.552], [9.642, 9.805, 18.058], [0.78, 8.252, 23.137], [6.03, 9.398, 23.564], [2.528, 0.348, 22.05], [7.778, 9.725, 21.746], [9.64, 1.25, 15.28], [7.937, 5.334, 18.104], [4.276, 9.729, 21.753], [1.016, 7.236, 16.296], [0.778, 3.005, 23.157], [2.462, 10.083, 17.374], [9.529, 6.955, 23.504], [0.612, 2.018, 19.487], [9.528, 5.586, 22.036], [2.527, 5.592, 22.041], [4.541, 7.217, 19.212], [5.966, 0.527, 19.946], [6.031, 4.152, 23.575], [2.448, 1.01, 19.801], [1.044, 8.753, 18.308], [6.026, 6.958, 23.503], [0.779, 1.757, 21.57], [7.778, 3.003, 23.153], [4.901, 6.065, 17.605], [0.555, 0.927, 17.714], [9.526, 9.396, 23.562], [2.386, 8.679, 15.977], [7.895, 2.45, 15.431], [9.529, 0.342, 22.046], [9.645, 8.966, 16.262], [7.776, 6.999, 21.549], [8.698, 10.03, 14.54], [10.491, 6.203, 17.774], [10.523, 4.436, 15.042], [4.061, 5.57, 14.877], [5.888, 9.532, 16.789], [7.958, 0.338, 17.946], [5.078, 2.763, 13.264], [2.557, 4.795, 18.307], [2.733, 2.16, 14.572], [9.694, 4.526, 18.225], [1.264, 3.182, 14.822], [0.527, 6.079, 14.836], [0.533, 1.946, 16.076], [8.965, 4.18, 14.26], [0.734, 7.481, 11.949], [2.346, 5.798, 16.862], [9.266, 8.255, 19.33], [6.738, 3.324, 13.938], [5.42, 10.07, 12.657], [6.835, 3.232, 16.849]]}, "run_times": ["melt and quench of 2 cells with the learned potential PET-MAD, 64 runs (163 atoms): 2,420 to 5,878 s each on 4 vCPUs (AMD EPYC, Intel Xeon).", "r²SCAN relaxation, 127 runs (163 atoms): 106 to 1,000 s each on 16 vCPUs (AMD EPYC, Intel Xeon).", "HSE06 single point, 4 runs (163 atoms): 404 to 1,352 s each on 16 vCPUs (AMD EPYC, Intel Xeon)."]}